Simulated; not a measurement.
{"formula": "C14H8Cl2CuO4", "space_group": "P2_1/c", "property": "orbital make-up of the electronic states", "method": {"name": "r²SCAN+rVV10, with Löwdin's projections of the states", "program": "our DFT code", "known_error": "In our tests on 61 crystals, our DFT code and VASP agreed within 0.05 eV on a centre and 1 point on a share nine times in ten, but another choice of orbitals often changes a share by 10 to 60% of itself, and typically moves a centre by 0.1 eV, or by 0.3 for an early metal's d and 0.7 for a metal's p."}, "notes": ["Our DFT code projects the states on free atoms' orbitals, made orthogonal by Löwdin's method, and our own script averages over energy, so counts and shares are approximate.", "A shell's centre is the mean energy of the middle 80% of its filled states, over all its element's atoms, and its marks are the means around their 10% and 90% points. Its count includes its share of the bonds, so a formally empty shell has one too.", "Energies are from the valence-band top, and states are counted down to −12 eV. A shell may have gaps between its marks, so its centre is a mean and needn't be a level. Weight in a distant band can pull a mark far out, and the centre too.", "The shares of the highest filled and the lowest empty state are means over any states that are degenerate with them. Those within 0.3 eV can differ, since a flatter band nearby can outweigh that state.", "The rest of the states lies in shells that aren't named, such as most elements' outer s, or in no orbital, as between the atoms. Most metals' empty p shells aren't projected on, so their neighbours' counts and shares take in part of that weight.", "The remaining notes are on the crystal's structure and ground state.", "r²SCAN binds monovalent Cu in oxides too weakly against divalent Cu and the metal, by about 0.1 eV for each Cu atom in our test against measurement. So it makes Cu₂O unstable against CuO and Cu, though the real one is stable. r²SCAN binds monovalent Cu in halides too weakly against divalent Cu and the metal, by 0.3 to 0.5 eV for each Cu atom in our tests against measurement. So it makes the real CuCl, CuBr and CuI unstable, and halides with less Cu too stable.", "Without a U, the gap in r²SCAN+rVV10 of a compound with moments on an open d shell can be several times too narrow.", "r²SCAN+rVV10 can choose the wrong magnetic order, or give one to a crystal that really has none."], "caution": "Some of these results are doubtful; see the notes after them.", "values": {"filled_shells": {"Cu 3d": {"electrons_per_atom": 9.2, "centre_eV": -2.43, "lower_mark_eV": -4.9, "upper_mark_eV": -1.3}, "H 1s": {"electrons_per_atom": 0.7, "centre_eV": -6.3, "lower_mark_eV": -10.1, "upper_mark_eV": -3.4}, "C 2p": {"electrons_per_atom": 2.5, "centre_eV": -5.41, "lower_mark_eV": -9.3, "upper_mark_eV": -1.4}, "O 2p": {"electrons_per_atom": 4.7, "centre_eV": -4.66, "lower_mark_eV": -8.5, "upper_mark_eV": -1.1}, "Cl 3p": {"electrons_per_atom": 5.1, "centre_eV": -3.63, "lower_mark_eV": -7.0, "upper_mark_eV": -2.0}}, "shares_within_0.3_eV_of_the_valence_band_top_percent": {"C 2p": 40, "O 2p": 36, "Cu 3d": 14, "Cl 3p": 7, "H 1s": 2, "the rest": 2}, "shares_within_0.3_eV_of_the_conduction_band_bottom_percent": {"Cu 3d": 55, "O 2p": 29, "C 2p": 8, "H 1s": 2, "the rest": 5}, "shares_of_the_highest_filled_state_percent": {"C 2p": 57, "O 2p": 25, "Cl 3p": 10, "Cu 3d": 7, "the rest": 1}, "shares_of_the_lowest_empty_state_percent": {"Cu 3d": 52, "O 2p": 28, "C 2p": 12, "H 1s": 2, "the rest": 5}}, "structure": {"cell": {"a": 13.704, "b": 3.746, "c": 12.273, "beta": 103.59}, "sites": [["Cu", "2a", 0, 0, 0], ["H", "4e", 0.1018, -0.0012, 0.735], ["H", "4e", 0.2497, 0.2089, 0.2466], ["H", "4e", 0.2693, 0.6732, 0.1377], ["H", "4e", 0.4067, 0.6834, 0.5474], ["C", "4e", 0.0968, 0.0732, 0.8199], ["C", "4e", 0.1766, 0.2185, 0.3838], ["C", "4e", 0.18, 0.1108, 0.4965], ["C", "4e", 0.2552, 0.1272, 0.3325], ["C", "4e", 0.2656, 0.5851, 0.0528], ["C", "4e", 0.3366, 0.56, 0.8912], ["C", "4e", 0.3423, 0.666, 0.0022], ["O", "4e", 0.0216, 0.5362, 0.3515], ["O", "4e", 0.1102, 0.1806, 0.5488], ["Cl", "4e", 0.4326, 0.6796, 0.8275]], "relaxed_in": "r²SCAN+rVV10", "starting_structure": "a measured one from the Crystallography Open Database"}, "ground_state": {"method": "r²SCAN+rVV10", "program": "our DFT code", "energy_above_hull_meV_per_atom": 288, "magnetic_order": "antiferromagnetic"}, "notes_on_the_results": {"notes": ["What a shell has below the lowest energy that is counted, as in the 2s bands of N, O and F, is left out, so its count can be short. That limit may run through a band here, so the marks and centres of H 1s may depend on it."]}, "run_times": {"this_property": ["Our DFT code, r²SCAN+rVV10 single point with density of states (58 atoms, 63 k-points, 375-point k-mesh for the density of states, spin-polarised): 13 min on 16 vCPUs (Intel Xeon)."]}}